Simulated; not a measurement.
{"formula": "Li4Al3Ge3O12Br", "space_group": "P-43n", "property": "surface energy and band edges", "of": {"face": "(3 1 1)", "terminations": ["LiO (out of LiO8), with Li2O4Br at 0.21 Å beneath it as cut", "7 O (out of LiO8), with Al3Ge3 at 0.20 Å, Li at 0.39 Å, Li2O4Br at 0.95 Å, LiO8 at 1.27 Å and Al3Ge3 at 1.51 Å beneath it as cut"]}, "method": {"name": "r²SCAN on a slab", "program": "dft"}, "notes": ["The cut shares one plane's atoms unevenly between the two sides, and a face that ends in a whole plane can have very different values.", "The cut breaks 4.0 Li–O (2.00 Å), 3.2 Al–O (1.75 Å), 2.4 Ge–O (1.75 Å) and 1.6 Li–Br (2.68 Å) bonds per nm², for the two new faces together.", "The slab's two sides differ, so its energy and stress are their means, and any pair of numbers is in the order of the terminations.", "The slab is bare and stoichiometric. A learned potential (PET-OMat) chose its cut.", "The remaining notes are on the crystal's structure and ground state.", "The gap in r²SCAN is typically 20 to 30% too narrow, by our tests."], "caution": "Some of these results are doubtful; see the notes after them.", "structure": {"cell": {"a": 8.645}, "sites": [["Li", "8e", 0.1791, 0.1791, 0.1791], ["Al", "6c", 0.25, 0.5, 0], ["Ge", "6d", 0.25, 0, 0.5], ["O", "24i", 0.0971, 0.3621, 0.6384], ["Br", "2a", 0, 0, 0]], "relaxed_in": "r²SCAN", "starting_structure": "a calculated one from the Materials Project", "slab": {"atoms": 276, "thickness_A": 15.6, "surface_cell": {"a": 12.23, "b": 21.18, "gamma": 73.2}}}, "values": {"mean_surface_energy_J_per_m2": null, "ionisation_energy_eV": null, "electron_affinity_eV": null}, "ground_state": {"method": "r²SCAN", "program": "dft", "energy_above_hull_meV_per_atom": 2, "magnetic_order": "none"}, "notes_on_the_results": {"notes": ["As cut, the slab has an electric field inside, from a polar cut or from charge that passes between its sides, and it wasn't relaxed. Another termination of this face needn't have one. Such a field tilts a slab's levels, and makes its energy depend on its thickness. So its figures are unreliable, and none is given as a value."], "on_the_method": {"known_error": "None applies, since it gives no value."}}, "run_times": {"this_property": ["The learned potential PET-OMat, first guess at the structure, which DFT may not use (46 atoms): 10 s on 4 vCPUs (AMD EPYC).", "The learned potential PET-OMat, screening and relaxations of candidate slabs, 8 runs: from 9 s (at most 128 atoms) to 9.4 min (at most 200 atoms, 6 faces) on 16 vCPUs, summing to 32 min.", "r²SCAN single point, 22 runs: from 13 s (92 atoms, 2 k-points, cell with vacuum) to 19 min (276 atoms, 15 k-points, cell with vacuum) on 16 vCPUs (AMD EPYC), summing to 1.7 h.", "r²SCAN single point, 5 runs (46 atoms): from 20 s (3×3×3 k-mesh) to 75 s (42 k-points) on 4 vCPUs (AMD EPYC), summing to 3.6 min.", "r²SCAN relaxation in a fixed cell, 2 runs (4 k-points, cell with vacuum): 56 s (92 atoms, 8 steps) and 72 s (138 atoms, 7 steps) on 16 vCPUs (AMD EPYC).", "r²SCAN single point with band energies (138 atoms, 6 k-points, bands at 17 k-points, cell with vacuum): 2.5 min on 16 vCPUs (AMD EPYC).", "r²SCAN single point with band energies (46 atoms, 3×3×3 k-mesh, bands at 1 k-point): 17 s on 4 vCPUs (AMD EPYC).", "HSE06 single point with band energies (46 atoms, 3×3×3 k-mesh, bands at 1 k-point): 31 s on 32 vCPUs (AMD EPYC).", "HSE06 single point (92 atoms, 2 k-points, cell with vacuum): 78 s on 16 vCPUs (AMD EPYC).", "Together these used 38 vCPU-hours.", "These runs were for 8 cuts of its faces together."]}}